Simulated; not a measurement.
{"formula": "Cs2CdGe3Se8", "space_group": "P2_12_12_1", "property": "relaxed structure and ground state", "method": {"name": "LAK", "program": "VASP 6.6.1", "in_general": "The crystal is relaxed with density functional theory in VASP, a plane-wave PAW code, using LAK, a meta-GGA functional, with spin. DFT starts from a learned potential's guess (PET-MAD or PET-OMat) where that lies near the starting structure, and from the starting structure too where the guess goes far. A few collinear magnetic orders are tried wherever a moment survives, and the relaxation keeps the starting symmetry unless such an order lowers it. All this is at 0 K, for perfectly ordered crystals, without zero-point energy, spin–orbit coupling, a Hubbard U or long-range dispersion forces. VASP gives the energies, forces and stresses, and our own optimiser moves the atoms and the cell, with the stress corrected for the finite cutoff."}, "values": {"volume_Å3_per_atom": 33.7, "density_g_per_cm3": 4.32, "formation_energy_eV_per_atom": -0.75, "band_gap_eV": 2.03, "least_direct_gap_eV": 2.06, "magnetic_order": "none"}, "structure": {"cell": {"a": 7.884, "b": 13.103, "c": 18.27}, "sites": [["Cs", "4a", 0.2222, 0.1952, 0.3473], ["Cs", "4a", 0.2478, 0.1245, 0.9481], ["Cd", "4a", 0.0199, 0.0003, 0.6525], ["Ge", "4a", 0.0218, 0.5292, 0.3444], ["Ge", "4a", 0.2297, 0.5526, 0.6754], ["Ge", "4a", 0.2458, 0.5578, 0.0175], ["Se", "4a", -0.0022, 0.9192, 0.2643], ["Se", "4a", 0.0021, 0.4084, 0.447], ["Se", "4a", 0.0069, 0.126, 0.7695], ["Se", "4a", 0.0082, 0.1199, 0.5312], ["Se", "4a", 0.2051, 0.3746, 0.6383], ["Se", "4a", 0.2212, 0.1324, 0.1519], ["Se", "4a", 0.236, 0.3793, 0.0528], ["Se", "4a", 0.2389, 0.3665, 0.8425]], "relaxed_in": "LAK", "starting_structure": "a measured one from the Crystallography Open Database", "before_relaxation": {"space_group": "P2_12_12_1", "cell": {"a": 7.705, "b": 12.682, "c": 17.821}, "sites": [["Cs", "4a", 0.2319, 0.1877, 0.3469], ["Cs", "4a", 0.2455, 0.1227, 0.9483], ["Cd", "4a", 0.0206, 0.0009, 0.6529], ["Ge", "4a", 0.0205, 0.527, 0.3455], ["Ge", "4a", 0.2355, 0.5508, 0.6759], ["Ge", "4a", 0.2397, 0.5618, 0.0166], ["Se", "4a", 0.002, 0.9136, 0.2626], ["Se", "4a", 0.0029, 0.4026, 0.4477], ["Se", "4a", 0.0079, 0.1244, 0.7716], ["Se", "4a", 0.0149, 0.1254, 0.5337], ["Se", "4a", 0.2187, 0.3691, 0.6398], ["Se", "4a", 0.2219, 0.1349, 0.1502], ["Se", "4a", 0.2316, 0.3803, 0.0514], ["Se", "4a", 0.2381, 0.3667, 0.8421]]}}, "measured": ["Measured at an unlisted temperature: a = 7.705 Å, b = 12.682 Å and c = 17.821 Å (Morris et al., Chemistry of Materials, 2013; COD 4001810). The relaxed volume is 8.4% larger. In the measured cell, the relaxed fractional coordinates put every atom within 0.13 Å of its measured place."], "notes_on_the_results": {"notes": ["Relaxed Cs₂CdGe₃Se₈: space group P2_12_12_1, 56 atoms in the primitive cell, 33.70 Å³ per atom, 4.32 g/cm³", "Neighbours: Cs1 has 9 Se at 3.66 to 4.30 Å [1 more Se at 4.56 Å]. Cs2 has 9 Se at 3.71 to 4.04 Å. Cd has 4 Se at 2.68 to 2.72 Å [CdSe₄ tetrahedron, angles 99 to 115°]. Ge1, Ge2 and Ge3 have 4 Se at 2.33 to 2.46 Å [GeSe₄ tetrahedron, angles 96 to 117°]. Se1 and Se7 have 2 Ge at 2.41 to 2.46 Å (84 to 103° apart) and 3 Cs at 3.85 to 4.30 Å. Se2 and Se5 have 2 Ge at 2.41 to 2.46 Å (84 to 104° apart) and 2 Cs at 3.76 to 4.19 Å. Se3 and Se6 have 1 Ge at 2.33 to 2.35 Å, 1 Cd at 2.68 to 2.70 Å (Ge–Se–Cd 97 to 104°) and 2 Cs at 3.66 to 3.88 Å. Se4 has 1 Ge at 2.34 Å, 1 Cd at 2.72 Å (Ge–Se–Cd 98°) and 3 Cs (1 at 3.89, 1 at 3.99 and 1 at 4.03 Å). Se8 has 1 Ge at 2.33 Å, 1 Cd at 2.69 Å (Ge–Se–Cd 103°) and 1 Cs at 3.71 Å. The shortest Ge–Ge distance is 3.23 Å and Cd–Ge 3.77 Å.", "Formation energy: −0.750 eV per atom, from bcc Cs (space group Im-3m), hcp Cd (space group P6_3/mmc), Ge (space group Fd-3m) and trigonal Se (space group P3_121).", "Magnetism: no moments survive from a start with parallel spins.", "Band gap (LAK): 2.03 eV, indirect, from a point near k = (0, 0.33, 0) to Γ. At their nearest, the two edges' k-points lie 0.16 Å⁻¹ apart. The least direct gap is 2.06 eV, at Γ. Here k is in the reciprocal axes of the conventional cell."]}, "run_times": {"this_calculation": ["The learned potential PET-MAD, first guess at the structure, which DFT may not use (56 atoms): 22 s on 4 vCPUs (AMD EPYC).", "VASP, LAK single point, 2 runs (56 atoms): 29 min (4 k-points, spin-polarised, light settings) and 38 min (12 k-points) on 16 vCPUs (AMD EPYC).", "The learned potential PET-OMat, finite-difference Hessian to precondition DFT's relaxation (56 atoms): 22 s on 4 vCPUs (AMD EPYC).", "VASP, LAK relaxation (56 atoms, 4 k-points, 14 steps): 2.3 h on 16 vCPUs (AMD EPYC).", "VASP, LAK single point with band energies (56 atoms, 6 k-points, bands at 44 k-points): 2.7 h on 16 vCPUs (AMD EPYC).", "Together these used 99 vCPU-hours."]}}